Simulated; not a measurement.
{"formula": "TlAg2SnBr8", "space_group": "P-1", "property": "band gap", "method": {"name": "HSE06, without phonons or spin–orbit coupling, but for the values that name the coupling", "program": "dft", "known_error": "We have no test on such magnets, and in our tests on 44 magnetic insulators of 3d metals HSE06 missed the measured gap by 0.7 eV on average."}, "notes": ["Whether the gap is direct is judged in the zone of the magnetic cell, which is twice as large as the crystal's primitive cell and folds its bands.", "That is with the moments along c, and is only an estimate, since a magnet's band edges may be other states in the two methods.", "The remaining notes are on the crystal's structure and ground state.", "r²SCAN+rVV10 can choose the wrong magnetic order, or give one to a crystal that really has none."], "caution": "The crystal's structure or ground state is in some doubt; see the notes after the results.", "values": {"band_gap_eV": 0.49, "gap_type": "indirect", "least_direct_gap_eV": 0.64, "band_gap_with_spin_orbit_eV": 0.48, "sizes_of_the_largest_moments_within_atomic_spheres_μB": {"Br": 0.27, "Ag": 0.11}}, "structure": {"cell": {"a": 6.736, "b": 6.44, "c": 9.293, "alpha": 116.41, "beta": 91.36, "gamma": 99.04}, "sites": [["Tl", "1a", 0, 0, 0], ["Ag", "2i", 0.4897, 0.2493, 0.7778], ["Sn", "1b", 0, 0, 0.5], ["Br", "2i", 0.0651, 0.6704, 0.2159], ["Br", "2i", 0.1755, 0.8077, 0.648], ["Br", "2i", 0.3527, 0.2437, 0.5044], ["Br", "2i", 0.4951, 0.274, 0.068]], "relaxed_in": "r²SCAN+rVV10", "starting_structure": "a calculated one from the Alexandria database"}, "ground_state": {"method": "r²SCAN+rVV10", "program": "dft", "energy_above_hull_meV_per_atom": 57, "band_gap_eV": 0.19, "band_gap_with_spin_orbit_eV": 0.18, "magnetic_order": "antiferromagnetic"}, "notes_on_the_results": {"notes": ["The gap with spin–orbit coupling is HSE06's, less the 0.01 eV that the coupling takes from the gap in r²SCAN+rVV10 on this structure.", "The coupling changes the ground state's gap by at most a third, and on average narrows its direct gaps by under a third of the least one, so the bands are taken not to be inverted by it.", "The remaining notes are on the crystal's structure and ground state.", "The crystal's relaxation moved far from the starting structure."]}, "run_times": {"this_property": ["HSE06 single point with band energies, 2 runs (24 atoms, 12 k-points, spin-polarised): 61 s (bands at 7 k-points) and 66 s (bands at 11 k-points) on 32 vCPUs (Intel Xeon).", "PBEsol+U single point (24 atoms, 9 k-points, spin-polarised): 17 s on 4 vCPUs (Intel Xeon).", "HSE06 single point (24 atoms, 12 k-points, spin-polarised): 40 s on 32 vCPUs (Intel Xeon).", "Together these used 90 vCPU-minutes."]}}